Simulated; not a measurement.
{"formula": "Sc5Co2Bi", "space_group": "I4/mcm", "property": "electric field gradients and quadrupole couplings", "method": {"name": "r²SCAN", "program": "dft", "known_error": "In our tests on 74 crystals, none a known magnet or with a U, 83 quadrupole couplings lay typically 10% from the measured ones, but small ones can be far off, and in four salts with nearly degenerate d orbitals Fe's Mössbauer splittings were mostly 1.6 to 3 times too large."}, "notes": ["The gradients are for atoms at rest. Vzz is the tensor's principal value of largest size. A coupling is the size of eQVzz/h, for the isotope's tabulated quadrupole moment Q (Stone, IAEA, INDC(NDS)-0833, 2021, and for Bi arXiv:2503.19488). A site's number counts its element's sites in the structure's order. The gradients are calculated with harder PAW data than usual, which can change the gradients at elements other than Bi by about a tenth.", "Spin–orbit coupling is left out, which can move the gradients at and beside Bi. In our tests it moved some heavy elements' by next to nothing, and Bi's in Bi₂Se₃ by over half.", "The remaining notes are on the crystal's structure and ground state.", "r²SCAN puts the magnetic metals Cr, Fe and Co too low in energy beside many of their compounds, so one that has been made can seem unstable, most of all where that element is among its competing phases.", "r²SCAN can give a metal moments that are too large, or that the real one lacks, and can choose the wrong order."], "caution": "Some of these results are doubtful; see the notes after them.", "structure": {"cell": {"a": 6.92, "c": 13.85}, "sites": [["Sc", "4c", 0, 0, 0], ["Sc", "16l", 0.1608, 0.6608, 0.1273], ["Co", "8h", 0.3636, 0.8636, 0], ["Bi", "4a", 0, 0, 0.25]], "relaxed_in": "r²SCAN", "starting_structure": "a calculated one from the Alexandria database"}, "values": {"sites": {"Sc1": {"Vzz_1e21_V_per_m2": 6.1, "asymmetry": 0.18, "isotope": "45Sc", "quadrupole_coupling_size_MHz": 32.5, "highest_NQR_line_MHz": 6.94}, "Sc2": {"Vzz_1e21_V_per_m2": 1.3, "asymmetry": 0.91, "isotope": "45Sc", "quadrupole_coupling_size_MHz": 6.93, "highest_NQR_line_MHz": 1.35}, "Co": {"Vzz_1e21_V_per_m2": 4.58, "asymmetry": 0.06, "isotope": "59Co", "quadrupole_coupling_size_MHz": 46.5, "highest_NQR_line_MHz": 9.96}, "Bi": {"Vzz_1e21_V_per_m2": 14.3, "asymmetry": 0.5, "Vzz_axis": "along c", "isotope": "209Bi", "quadrupole_coupling_size_MHz": 146, "highest_NQR_line_MHz": 23.9}}}, "ground_state": {"method": "r²SCAN", "program": "dft", "energy_above_hull_meV_per_atom": 57, "magnetic_order": "antiferromagnetic"}, "notes_on_the_results": {"notes": ["By Löwdin's projections, Bi's p orbital along the axis of Vzz holds 1.33 electrons, and the two across it 1.42 each on average. These counts move charge from anions to cations, so they compare only between sites with like neighbours, and to about 0.03 electron. In our tests an imbalance of under 0.2 electron followed the gradient poorly.", "At Sc1, Sc2 and Co, a coarser mesh of k-points may change the gradient by up to a quarter, or by 0.04 × 10²¹ V/m² where it is small.", "The gradients are those of the magnetic state, whose order, uneven filling of the orbitals or slight distortion can give a site a gradient or an asymmetry that the structure's symmetry forbids. Where it makes a site's atoms differ, the largest is given. Vzz runs from −0.97 to +1.30 at Sc2 and from +3.03 to +4.58 at Co. An NQR line leaves out the hyperfine field of that order, which would split it.", "Where the asymmetry is near 1, Vzz's sign and axis say little.", "The remaining notes are on the crystal's structure and ground state.", "In its magnetic order, a distortion strains the crystal by up to 1.2% and shifts atoms by up to 0.09 Å, which is averaged out in the structure that is given."]}, "run_times": {"this_property": ["r²SCAN single point with electric field gradients, 2 runs (32 atoms, spin-polarised, 800 eV cutoff): 1.9 min (72 k-points) and 5.1 min (180 k-points) on 16 vCPUs (AMD EPYC).", "r²SCAN single point (32 atoms, 144 k-points, spin-polarised): 3.5 min on 16 vCPUs (AMD EPYC).", "Together these used 2.8 vCPU-hours."]}}